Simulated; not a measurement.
{"formula": "Ba2AlH7", "space_group": "C2/c", "property": "Bader charges", "method": {"name": "r²SCAN, with Bader's analysis of the density", "program": "our DFT code", "known_error": "In our tests on over 100 crystals, our DFT code's and VASP's mean charges of an element differed by 0.01 e in the median, and by about 0.3 e at most, in perchlorates, where our DFT code's match a calculation with all the electrons."}, "notes": ["Sites are numbered by element in the order of the structure's list, and are given only where an element's atoms differ by 0.05 e or more.", "A Bader charge is not an oxidation state: in a salt it's usually smaller, and in an alloy it also counts how the atoms share the space.", "Our own script averages the atoms' charges, and gives any maximum of the density on a bond between two like atoms of a non-metal or metalloid to those atoms.", "The remaining notes are on the crystal's structure and ground state.", "The gap in r²SCAN is typically 20 to 30% too narrow, by our tests."], "values": {"mean_charges_e": {"Ba": 1.47, "Al": 2.34, "H": -0.75}, "charges_of_unlike_sites_e": {"H1": -0.71, "H2": -0.76, "H3": -0.76, "H4": -0.76, "H5": -0.76, "H6": -0.77, "H7": -0.76}, "mean_basin_volumes_Å3": {"Ba": 26.8, "Al": 4.5, "H": 11.8}}, "structure": {"cell": {"a": 14.207, "b": 10.218, "c": 8.542, "beta": 114.83}, "sites": [["Ba", "8f", 0.0935, 0.1646, 0.0181], ["Ba", "8f", 0.1435, 0.4247, 0.4779], ["Al", "8f", 0.1759, 0.1441, 0.7006], ["H", "8f", 0.0572, 0.3965, 0.1252], ["H", "8f", 0.082, 0.0437, 0.717], ["H", "8f", 0.1008, 0.1518, 0.478], ["H", "8f", 0.1019, 0.2791, 0.7213], ["H", "8f", 0.2347, 0.2534, 0.3261], ["H", "8f", 0.2414, 0.0049, 0.6845], ["H", "8f", 0.2512, 0.3558, 0.0787]], "relaxed_in": "r²SCAN", "starting_structure": "a measured one, of the deuterated compound, from the Crystallography Open Database"}, "ground_state": {"method": "r²SCAN", "program": "our DFT code", "energy_above_hull_meV_per_atom": 0, "magnetic_order": "none"}, "run_times": {"this_property": ["Our DFT code, r²SCAN single point with Bader charges (40 atoms, 75 k-points): 13 s on 16 vCPUs (AMD EPYC)."]}}